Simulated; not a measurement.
{"step": "Rh(acac)3* → Rh(CH3C(O)CHC(CH2)O)(acac)2* + H*", "covered_by": "Al*, 10 in the cell, or 5.6 a nm²", "abbreviations": {"acac": "acetylacetonate, C5H7O2"}, "face": "Rh(211)", "about": "Part of a network of reactions for the thermal atomic layer deposition of Rh on itself. The slab was cut from the crystal at rev-vdW-DF2's lattice (a = 3.811 Å), and is 8.4 Å thick, with its lowest 50% of atoms held. It has (111) terraces three atoms wide, between (100) steps. In rev-vdW-DF2's tests of this slab with Cl, CO and an adatom, a finer k-mesh than the energies' moved an energy of adsorption by up to 0.02 eV (1.3%), a wider cell (where the site was the same) by 0.006 eV (0.4%), and more held layers by 0.03 eV (1.7%), where the percentages are of those energies' mean size. The clean slab has no moment in rev-vdW-DF2, but r²SCAN+rVV10 has a magnetic state that is 2 meV an atom lower, which isn't used.", "method": "Plane-wave PAW DFT in our DFT code. rev-vdW-DF2 made the structures and vibrations, from starts that learned potentials proposed, and r²SCAN+rVV10, optB88-vdW and RPBE are single points on those structures. optB88-vdW is close kin to rev-vdW-DF2, so their agreement shows little. RPBE has no dispersion, so it binds large fragments too weakly, to the slab and to each other. A star marks what is adsorbed. Energies are electronic, with no zero-point energy unless they say so. PET-MAD ran with D3 dispersion. The slab is Rh120, with its lowest 60 atoms held, in a cell of 1.78 nm² by 30 Å, with a dipole correction. Its k-mesh is 2×2 shifted for structures and 2×2 shifted for energies, which are extrapolated from a Gaussian smearing of 0.2 eV. Each energy had a search for lower electronic states. rev-vdW-DF2's also tested for a magnet, and the other methods have spin only where it found one. In a bond or a structure the slab's atoms are marked (s) and the layer's (l), and z is from the slab's highest atom under the layer alone. Atoms count as bonded within 1.22 times the sum of their covalent radii plus 0.1 Å, and hollows of different stacking aren't told apart. Wavenumbers are with the slab held still, so by the reduced mass the stretch of a bond to one of its atoms is too low, by up to about half where that atom is much the lighter. The layer is held still too, so the stretch of a heavy atom's bond to one of its light atoms can be several times too low. The layer serves as the surface. Its atoms stay near their places in the lowest arrangement found in which all touch the slab, and none of the slab's moves by over about 1.8 Å. Each energy is taken against that layer alone. Whatever the equation names is added to the whole layer. Whether such a layer would form, or last at a process's temperature, isn't tested here. Each reactant and product is at its lowest found, in a cell of its own with the whole layer. But Rh(acac)3* was sought by landing the free molecule, so a lower form may lie behind a barrier. A path may pass through such a form, and the values still count from the given one.", "the_layer_alone_in_rev-vdW-DF2": {"copies_by_their_bonds": {"Al to 5 Rh": 10}, "contacts_of_bonding_length_between_copies": {"Al–Al": 10}}, "search": "The learned potential PET-MAD began 18 scans and 40 guesses with the bonds half made, and refined the lowest. DFT tried 3 of its lowest paths, and a lower one may exist. Moves between sites are taken to be faster than the step.", "known_errors": ["Against 15 barriers of small molecules on Ru, Rh, Ir and NiAl, derived from measurements (three are those of functionals that match molecular beams, one of them RPBE), the mean absolute error was 0.41 eV (46% of the mean size) in rev-vdW-DF2, 0.50 (55%) in r²SCAN+rVV10, 0.35 (39%) in optB88-vdW and 0.16 (18%) in RPBE. On average rev-vdW-DF2 put the 7 from the gas 0.56 eV (77%) too low, the 5 splittings on the surface 0.29 eV (31%) too low and the 3 recombinations 0.28 eV (22%) too high. In rev-vdW-DF2, 29 differences between them of over 0.2 eV (0.87 on average) were 58% off, and 86% had the right sign. So rev-vdW-DF2 missed our pass mark (0.2 eV and 25%, with differences under 50% off and 85% right in sign). RPBE met it. Trends between faces are barely tested. No measured case had a halogen, a precursor or a large ligand, or was on Mo or a silicide.", "In all 26 whole reactions that were checked against tabulated enthalpies (of metal halides, carbonyls and RuO₄), all four methods put the way from the gaseous precursor to the film too far uphill, by a mean 1.6 to 1.9 eV a molecule (47% to 57% of the mean size). Their spread doesn't show this error, and how it's shared among the steps is unknown.", "That check is of clean faces. Among spectators only two values were checked, water's binding among O on Ru and CO's barrier to burning among O on Rh (with 0.44 of a layer, against the measured 0.5), and the mean absolute error was 0.18 eV (20% of the mean size) in rev-vdW-DF2, 0.33 (37%) in r²SCAN+rVV10, 0.18 (21%) in optB88-vdW and 0.27 (30%) in RPBE. These are too few for a pass.", "A lower arrangement may exist. A fragment that is no step's reactant has seldom had such a start.", "Of 161 random states and tops on covered faces, a search twice as long from another seed found one lower by over 0.1 eV for 29 (18%), by 1.12 eV at most, and only a higher one for 25. It found one for 1 of the 2 that had none.", "In 14 random cases with no spin in the narrower cells, VASP's r²SCAN+rVV10 gave the saddles' heights over their two ends within 0.008 eV of this program's on average (1.0% of their mean size), and 0.04 eV at worst."], "outcome": "The top is a saddle that was converged on DFT's forces, with a negative curvature along its mode. DFT relaxations from its two sides gave the structures before and after it. Those could stop at 0.05 eV/Å, so either may be a shelf and no true minimum.", "top_above_the_reactants_eV": {"covered": {"rev-vdW-DF2": 0.38, "r²SCAN+rVV10": 0.4, "optB88-vdW": 0.49, "RPBE": 0.51, "range": "0.13 eV, 29% of their mean size (0.11 eV without RPBE)"}, "clean": {"rev-vdW-DF2": 0.41, "r²SCAN+rVV10": 0.23, "optB88-vdW": 0.62, "RPBE": 1.32}}, "top_above_the_free_molecule_eV": {"covered": {"rev-vdW-DF2": -2.57, "r²SCAN+rVV10": -3.29, "optB88-vdW": -2.57, "RPBE": 0.76, "range": "4.05 eV, 176% of their mean size (0.72 eV without RPBE)", "signs": "differ, but only by RPBE's"}, "clean": {"rev-vdW-DF2": -2.41, "r²SCAN+rVV10": -3.26, "optB88-vdW": -2.36, "RPBE": 1.34}}, "rise_of_the_top_from_the_clean_face_eV": {"rev-vdW-DF2": -0.16, "r²SCAN+rVV10": -0.03, "optB88-vdW": -0.21, "RPBE": -0.58, "range": "0.55 eV, 224% of their mean size (0.18 eV without RPBE)", "signs": "too near zero to tell"}, "rates": {"about": "By transition-state theory, at kT/h over the highest in free energy of the top and the two sides, with no tunnelling, diffusion or count of equivalent paths. Where two fragments meet, a constant is per site, and is to be multiplied by both coverages. The adsorbate's atoms vibrate harmonically on a rigid slab, with imaginary modes and those under 50 cm⁻¹ raised to that, which understates the entropy of what is loosely bound. They leave out the layer's own vibrations and the entropy of its arrangements. The products apart have no energy here, so no rise to them is counted.", "°C": [200, 300, 400], "forward": {"rev-vdW-DF2_zero_point_change_to_the_top_eV": -0.15, "rev-vdW-DF2_prefactor_over_the_top_at_300_°C_per_s": "4.1e+12", "log10_rate_constant_per_s": {"rev-vdW-DF2": [10.1, 10.6, 11.0], "r²SCAN+rVV10": [10.0, 10.5, 10.8], "optB88-vdW": [9.0, 9.6, 10.1], "RPBE": [8.7, 9.5, 10.0], "range": [1.4, 1.1, 1.0], "range_without_RPBE": [1.1, 1.0, 0.9]}}, "from_the_gas": {"about": "Of an ideal gas that is trapped at every collision, and then either leaves or takes this step, on 15 sites a nm².", "collisions_per_site_and_s_at_10_Pa": [4000.0, 3700.0, 3400.0], "log10_chance_per_collision": {"rev-vdW-DF2": [0.0, 0.0, 0.0], "r²SCAN+rVV10": [0.0, 0.0, 0.0], "optB88-vdW": [0.0, 0.0, 0.0], "RPBE": [-15.2, -14.1, -13.2], "range": [15.2, 14.1, 13.2], "range_without_RPBE": [0.0, 0.0, 0.0]}}}, "in_rev-vdW-DF2": {"apart": {"Rh(acac)3*": "C to 1 Rh (×2); O to 1 Al (×2); C to 3 Rh; H to 1 Rh"}, "along_the_path": {"before": {"eV_against_the_top_on_the_structures_mesh": -0.38, "parting_C39–H41_Å": 1.1, "bonded": "C to 1 Rh (×2); O to 1 Al (×2); C to 3 Rh; H to 1 Rh"}, "top": {"eV_against_the_top_on_the_structures_mesh": 0.0, "parting_C39–H41_Å": 1.48, "bonded": "C to 1 Rh (×3); O to 1 Al (×2); C to 2 Rh; H to 1 Rh (×2)"}, "after": {"eV_against_the_top_on_the_structures_mesh": -0.54, "parting_C39–H41_Å": 2.36, "bonded": "C to 1 Rh (×3); O to 1 Al (×2); C to 2 Rh; H to 1 Rh; H to 3 Rh"}}, "at_the_top": {"bonds_to_the_slab_Å": {"C34–Rh(s)": [2.15], "O35–Al(l)": [1.84], "C36–Rh(s)": [2.27, 2.35], "H37–Rh(s)": [1.92], "C38–Rh(s)": [2.13], "C39–Rh(s)": [2.27], "H41–Rh(s)": [1.69], "O43–Al(l)": [1.83]}, "own_bonds_Å": {"C2–C6": 1.5, "Rh1–O7": 1.99, "C6–O7": 1.29, "C6–C8": 1.4, "C8–C10": 1.4, "C10–C11": 1.51, "Rh1–O15": 2.0, "C10–O15": 1.28, "C16–C20": 1.51, "Rh1–O21": 2.02, "C20–O21": 1.28, "C20–C22": 1.4, "C22–C24": 1.4, "C24–C25": 1.51, "Rh1–O29": 1.99, "C24–O29": 1.28, "C30–C34": 1.51, "Rh1–O35": 2.1, "C34–O35": 1.43, "C34–C36": 1.45, "C36–H37": 1.14, "C36–C38": 1.47, "C38–C39": 1.5, "Rh1–O43": 2.08, "C38–O43": 1.44}, "bader_charge_e": -1.33, "bader_charges_e": {"Rh1": 1.37, "C2": -0.0, "C6": 0.72, "O7": -1.07, "C8": -0.05, "C10": 0.73, "C11": 0.03, "O15": -1.04, "C16": 0.02, "C20": 0.74, "O21": -1.06, "C22": -0.05, "C24": 0.74, "C25": 0.02, "O29": -1.04, "C30": 0.02, "C34": 0.38, "O35": -1.22, "C36": -0.15, "C38": 0.36, "C39": -0.11, "O43": -1.21}, "work_function_eV": {"the_layer_alone": 4.77, "with_it": 3.63}, "wavenumbers_cm-1": "907i 30 36 41 45 51 66 75 78 84 86 93 106 121 137 169 174 180 195 222 226 229 233 241 243 249 261 263 269 308 316 332 344 375 401 406 427 432 438 454 464 469 489 538 540 541 581 628 634 647 649 653 681 689 691 719 768 774 774 801 923 925 927 939 945 991 998 1000 1003 1003 1012 1013 1016 1017 1019 1019 1029 1069 1129 1147 1186 1190 1192 1256 1258 1323 1334 1337 1347 1348 1349 1371 1379 1382 1400 1405 1411 1417 1418 1420 1423 1427 1441 1454 1509 1513 1520 1538 1638 2462 2821 2858 2941 2946 2953 2954 2961 2983 2999 3000 3012 3012 3022 3039 3050 3053 3055 3110 3111", "structure_Å": "Rh1 0.00 0.00 3.67; C2 -4.18 -0.66 3.25; H3 -5.02 -0.45 3.92; H4 -4.39 -0.20 2.26; H5 -4.09 -1.74 3.08; C6 -2.89 -0.11 3.77; O7 -1.85 -0.50 3.12; C8 -2.89 0.79 4.85; H9 -3.87 1.04 5.26; C10 -1.78 1.39 5.46; C11 -2.00 2.39 6.57; H12 -3.04 2.43 6.89; H13 -1.35 2.14 7.42; H14 -1.70 3.39 6.21; O15 -0.55 1.20 5.17; C16 3.95 0.34 5.29; H17 4.49 0.45 4.34; H18 3.87 1.35 5.73; H19 4.54 -0.30 5.97; C20 2.57 -0.21 5.04; O21 1.89 0.47 4.19; C22 2.15 -1.37 5.70; H23 2.87 -1.84 6.37; C24 0.89 -1.98 5.60; C25 0.61 -3.26 6.35; H26 1.41 -3.49 7.07; H27 -0.35 -3.19 6.86; H28 0.53 -4.09 5.62; O29 -0.10 -1.57 4.89; C30 1.74 3.05 2.48; H31 1.76 2.80 3.56; H32 1.09 3.91 2.31; H33 2.77 3.34 2.19; C34 1.26 1.84 1.71; O35 -0.04 1.47 2.18; C36 2.19 0.76 1.44; H37 3.23 1.02 1.84; C38 1.92 -0.69 1.49; C39 3.03 -1.56 1.96; H40 3.81 -1.06 2.54; H41 3.39 -2.67 1.04; H42 2.63 -2.40 2.55; O43 0.65 -1.09 2.03; Rh(s) 1.37 1.91 -0.43; Al(l) -1.04 1.40 0.64; Rh(s) 3.98 1.08 0.08; Rh(s) 1.94 -0.77 -0.64; Rh(s) 4.38 -1.65 0.13; Al(l) -0.49 -1.30 0.60"}}, "notes": ["Rh(acac)3* is taken as it lands from the gas, with no full bond from its Rh to the slab. A form with one may be much lower, and may be the one in which it lands on another face.", "In RPBE the reactant lies above the free molecule at this structure, so barriers and rates from that state mean little there."], "run_times": ["a search for a fragment's layers with the learned potential PET-MAD (160 atoms): 5,094 s on 16 vCPUs (Intel Xeon).", "anneals by molecular dynamics, and relaxations with a learned potential, and not DFT (130 atoms): 38 s on one shared H100.", "relaxations with a learned potential, and not DFT (130 atoms): 1 s on one shared H100.", "rev-vdW-DF2 relaxation of a slab in our DFT code, 3 runs (130 atoms): 169 to 191 s each on 16 vCPUs (AMD EPYC, Intel Xeon).", "rev-vdW-DF2 single point on a slab in our DFT code, with a search for lower electronic states, 4 runs (130 to 173 atoms): 131 to 983 s each on 16 vCPUs (AMD EPYC, Intel Xeon).", "a search for a fragment's poses with the learned potential PET-MAD (173 atoms): 3,372 s on 16 vCPUs (Intel Xeon).", "a search for a step's saddles with the learned potential PET-MAD (173 atoms): 2,098 s on 16 vCPUs (AMD EPYC).", "rev-vdW-DF2 search for a saddle and its ends in our DFT code, with the learned potential PET-MAD choosing the steps (173 atoms): 7,088 s on 16 vCPUs (Intel Xeon).", "r²SCAN+rVV10 single point on a slab in our DFT code, with a search for lower electronic states, 2 runs (130 to 173 atoms): 421 to 455 s each on 16 vCPUs (AMD EPYC, Intel Xeon).", "optB88-vdW single point on a slab in our DFT code, with a search for lower electronic states, 2 runs (130 to 173 atoms): 137 to 553 s each on 16 vCPUs (Intel Xeon).", "RPBE single point on a slab in our DFT code, with a search for lower electronic states, 2 runs (130 to 173 atoms): 109 to 228 s each on 16 vCPUs (Intel Xeon).", "rev-vdW-DF2 force constants of an adsorbate by finite differences in our DFT code, 8 runs (173 atoms): 2,747 to 6,368 s each on 16 vCPUs (AMD EPYC, Intel Xeon)."]}